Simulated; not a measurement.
{"formula": "Ra2PuTiO6", "space_group": "Fm-3m", "property": "refractive index and optical absorption", "method": {"name": "r²SCAN by independent particles, moved to HSE06's gap, without excitons, local fields, phonons or spin–orbit coupling", "program": "dft", "known_error": "We have no test on magnets, and in our tests on 54 other crystals with direct gaps over 1.2 eV, it missed the refractive index measured below the gap by 3% on average."}, "notes": ["Spin–orbit coupling, which is left out, splits a partly filled f shell, and may change the gap and this spectrum markedly.", "The onsets share the error of HSE06's gap. We have no test on such magnets, and in our tests on four magnetic dioxides of actinides HSE06 missed the measured gap by 0.3 eV on average.", "The remaining notes are on the crystal's structure and ground state.", "Nearly all the compounds of Ra from which the hull is built are copies of like elements' compounds, so a missing competing phase is likelier than usual.", "A partly filled 5f shell has several states in r²SCAN, and a calculation can end in one that is up to 0.1 eV per atom above the lowest, with another gap and another ranking of the magnetic orders.", "r²SCAN puts the filled 5f levels of plutonium too high and the empty ones too low, so the real gap may be much wider than r²SCAN's, as it was by 1.5 to 2 eV in our tests of three dioxides.", "With spin–orbit coupling a gap in r²SCAN is usually too narrow, so it needn't be nearer the real one than the gap without.", "r²SCAN can choose the wrong magnetic order, or give one to a crystal that really has none."], "caution": "Some of these results are doubtful; see the notes after them.", "values": {"refractive_index_at_long_wavelengths": 2.13, "electronic_permittivity": 4.55, "refractive_index_at_589_nm": 2.19, "abbe_number": 26, "onset_of_direct_absorption_at_1_per_μm_eV": 3.61, "onset_above_band_gap_eV": 0.17, "onset_of_direct_absorption_at_10_per_μm_eV": 3.71, "direct_absorption_at_589_nm_per_μm": 0, "efficiency_of_an_ideal_solar_cell_0.5_μm_thick_by_direct_absorption_percent": 0.9}, "structure": {"cell": {"a": 8.452}, "sites": [["Ra", "8c", 0.25, 0.25, 0.25], ["Pu", "4a", 0, 0, 0], ["Ti", "4b", 0.5, 0.5, 0.5], ["O", "24e", 0.2635, 0, 0]], "relaxed_in": "r²SCAN", "starting_structure": "a guess, made by putting other elements into another crystal's structure, with its cell estimated from like compounds, by learned potentials and a fit to DFT's volumes"}, "ground_state": {"method": "r²SCAN", "program": "dft", "energy_above_hull_meV_per_atom": 30, "magnetic_order": "antiferromagnetic"}, "notes_on_the_results": {"notes": ["Every transition is moved up by 2.27 eV, which makes the least direct gap 3.45 eV, as in HSE06. The band gap in HSE06 is 3.43 eV, and without phonons nothing is absorbed between the two.", "The transition across r²SCAN's least direct gap is forbidden or nearly so: its Kane energy 2|p|²/m is under 0.01 eV. No transition at that point up to 3.0 eV higher has a mean Kane energy of 1 eV.", "Some polarisation reaches 1 per μm at 3.60 eV, and at 3.85 eV all of them do, a spread of 0.25 eV. In between, the strongest absorption falls back to 1.7 per μm, at 3.82 eV.", "Up to 10 eV, the mean ε₂, smoothed by 0.1 eV, has peaks of 0.76 at 3.8 eV, 2.0 at 4.6 eV, 6.6 at 7.0 eV and 3.1 at 8.8 eV.", "The shift exceeds the gap that it corrects, so the strength of the absorption near the edge is uncertain. Where that absorption is strong, the index is uncertain too, even at long wavelengths. In a magnet one shift for all transitions is crude, and those within an ion's own shell, which colour many such crystals, are missing. Its magnetic order, with its orbitals, has less symmetry than the given structure, and so adds to any difference between polarisations. Domains, or warmth, would average that part out. With Pu, spin–orbit coupling could lower the edge by anything from almost nothing to about 1.2 eV, and no value from this spectrum is corrected for that. If p, d or f levels of Pu form a band edge, spin–orbit coupling mixes them, which can brighten a weak or forbidden transition, though not one that parity forbids, and can shrink the spread between polarisations. r²SCAN misplaces the f levels of Pu, so the transitions from or to them are unreliable.", "The order of its spins splits polarisations that the given structure makes alike, so the spread of the onsets is unsure, and the birefringence may owe something to that order.", "The remaining notes are on the crystal's structure and ground state.", "The ground state's moments on plutonium are the spins alone, without the orbital moments that spin–orbit coupling brings. The real moments on plutonium, and their order, may be quite different, or they may vanish."]}, "run_times": {"this_property": ["HSE06 single point with band energies, 2 runs (20 atoms, 25 k-points, spin-polarised): 6.7 min (bands at 6 k-points) and 11 min (bands at 5 k-points) on 32 vCPUs.", "PBEsol+U single point, 2 runs (20 atoms, 16 k-points, spin-polarised): 18 to 20 s each on 4 vCPUs (Intel Xeon).", "PBEsol+U search for the lowest filling of the orbitals (20 atoms, 16 k-points, spin-polarised, light settings): 83 s on 4 vCPUs (Intel Xeon).", "r²SCAN single point with independent-particle optics, 2 runs (20 atoms, 256 k-points, spin-polarised): 64 s (1 k-point for the optics, 81 empty bands) and 15 min (118 empty bands, k·p interpolation between the k-points) on 16 vCPUs (Intel Xeon).", "Together these used 14 vCPU-hours."]}}